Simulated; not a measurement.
{"formula": "K3AsS4", "space_group": "Pnma", "property": "surface energy and band edges", "of": {"face": "(0 0 1)", "termination": "half a plane of S, with 2 K at 0.49 Å, KS at 1.56 Å, 2 S at 1.99 Å, As at 2.15 Å, As at 2.54 Å, 2 S at 2.70 Å, KS at 3.13 Å, 2 K at 4.20 Å and 2 S at 4.66 Å beneath it as cut"}, "method": {"name": "r²SCAN+rVV10 on a slab, with HSE06 for the band edges that are marked so", "program": "dft", "known_error": "In our tests on ten faces, ionisation energies were on average 0.4 eV off in HSE06 and 0.8 in r²SCAN, and up to 1.1 and 1.7 too low (MgO), and seven faces' affinities 0.3 and 0.4 eV off on average, and up to 0.9 and 1.2; the surface energy is untested."}, "notes": ["The cut leaves half of one plane on each side, and a face that ends in a whole plane can have very different values.", "The cut breaks 16.8 K–S (3.09 to 3.36 Å) bonds per nm², for the two new faces together.", "The slab is bare and stoichiometric. A learned potential (PET-OMat) chose its cut and starting positions, from which r²SCAN+rVV10 relaxed it, with its middle held. A reconstruction may have been missed.", "The remaining notes are on the crystal's structure and ground state.", "The gap in r²SCAN+rVV10 is typically 20 to 30% too narrow, by our tests."], "values": {"surface_energy_J_per_m2": 0.32, "ionisation_energy_eV": 4.73, "electron_affinity_eV": 2.2, "ionisation_energy_hse06_eV": 5.18, "electron_affinity_hse06_eV": 1.87, "gap_at_face_eV": 2.53, "tensile_surface_stress_averaged_over_directions_N_per_m": 0.3, "outer_atoms_move_out_from_slab_middle_A": {"S": 0.12}}, "structure": {"cell": {"a": 9.045, "b": 10.523, "c": 9.244}, "sites": [["K", "4c", 0.1406, 0.25, 0.0842], ["K", "8d", 0.0554, 0.5435, 0.299], ["As", "4c", 0.2198, 0.25, 0.5209], ["S", "4c", 0.0043, 0.25, 0.4142], ["S", "4c", 0.1896, 0.25, 0.7536], ["S", "8d", 0.161, 0.5793, 0.9617]], "relaxed_in": "r²SCAN+rVV10", "starting_structure": "a calculated one from the Materials Project", "slab": {"atoms": 96, "thickness_A": 27.7, "surface_cell": {"a": 9.04, "b": 10.52, "gamma": 90.0}}}, "ground_state": {"method": "r²SCAN+rVV10", "program": "dft", "energy_above_hull_meV_per_atom": 0, "magnetic_order": "none"}, "notes_on_the_results": {"notes": ["The remaining notes are on the crystal's structure and ground state.", "The crystal's relaxation began in space group Pna2_1 with 32 atoms in the primitive cell, and ended within 0.03 Å of the higher symmetry of space group Pnma.", "An estimate puts this formula's other structure higher. It rests on a stored DFT result in the DFT code's r²SCAN, shifted by a fit to the scale of the DFT code's r²SCAN+rVV10. Only the shift depends on a structure that a learned potential relaxed."]}, "run_times": {"this_property": ["The learned potential PET-OMat, first guess at the structure, which DFT may not use (32 atoms): 11 s on 4 vCPUs (AMD EPYC).", "The learned potential PET-OMat, screening and relaxations of candidate slabs, 3 runs (at most 128 atoms): from 1.9 min (1 face) to 18 min (14 faces) on 16 vCPUs (AMD EPYC), summing to 22 min.", "r²SCAN+rVV10 relaxation in a fixed cell, 8 runs (4 k-points, cell with vacuum): from 43 s (32 atoms, 6 steps) to 93 s (96 atoms, 5 steps) on 16 vCPUs (Intel Xeon), summing to 8.5 min.", "r²SCAN+rVV10 single point, 15 runs: from 10 s (32 atoms, 3×3×3 k-mesh) to 85 s (96 atoms, 6 k-points, cell with vacuum) on 16 vCPUs (Intel Xeon), summing to 9.2 min.", "r²SCAN+rVV10 single point with band energies, 5 runs: from 14 s (32 atoms, 3×3×3 k-mesh, bands at 1 k-point) to 4.0 min (96 atoms, 6 k-points, bands at 12 k-points, cell with vacuum) on 16 vCPUs (Intel Xeon), summing to 12 min.", "r²SCAN+rVV10 single point with band energies (32 atoms, 8 k-points, bands at 1 k-point): 19 s on 4 vCPUs (Intel Xeon).", "HSE06 single point with band energies (32 atoms, 12 k-points, bands at 1 k-point): 23 s on 32 vCPUs (Intel Xeon).", "HSE06 single point, 4 runs (cell with vacuum): from 76 s (32 atoms, 4 k-points) to 3.4 min (64 atoms, 4 k-points) on 16 vCPUs (Intel Xeon), summing to 9.7 min.", "Together these used 16 vCPU-hours.", "These runs were for 4 cuts of its faces together."]}}